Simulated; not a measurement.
{"material": "amorphous Sb₃₄Ge₁₈Se₂₅Te₂₃", "family": "selector and phase-change alloys", "design": {"base": "Sb", "second": "Te", "second_percent": 23, "third": "Ge", "third_percent": 18, "fourth": "Se", "fourth_percent": 25}, "nominal_atomic_percent": {"Ge": 18.0, "Sb": 34.0, "Se": 25.0, "Te": 23.0}, "method": "One cell of this glass, which learned potentials quenched from the melt and DFT then relaxed. One cell's values scatter about the glass's. The melts were cooled under a load, which was chosen to bring six trial glasses near their measured densities. So fast a quench leaves more disorder than a real glass has, and the composition may really crystallise or unmix. VASP then calculated the cells in r²SCAN+rVV10 at one k-point, without spin. A cell counts as relaxed if no force is over 0.15 eV/Å. A learned potential proposes how the ions follow a strain or a field, and directions in which it slides are pinned. That can leave one cell's modulus a fifth too high. The moduli are Voigt's averages, an upper bound. Neighbours are counted within 0.4 Å of the sum of their covalent radii but not across four-membered rings, and their means are over the atoms. The mean bond length averages each kind of bond's median. The formation energy is from the elements' crystals and molecules, whose runs had their own cutoff and k-meshes, with no correction. The electrons' responses are plain r²SCAN's. The spectrum is of independent electrons on a finer mesh, with the empty bands raised by HSE06's shift. Tauc's line is fitted where α is 100,000 to 400,000 per cm. The index is at 1550 nm, from that spectrum alone. The index leaves out the defects' absorption, below the Tauc gap or under 0.25 eV in r²SCAN. A nearly gapless cell's index can be a fifth from the others'.", "check_against_measurements": {"summary": "Against measurements on chalcogenide films and glasses, this method's mean error, and its root-mean-square error in a change, were: density 3% low and 4% (32 cases, and 1 with no value); Young's modulus 14% low and 20% (32 cases); index 7% high and 11% (18 cases); dielectric constant κ 4% high and 24% (8 cases, and 2 with no value); Tauc gap 22% low and 29% (27 cases). Over amorphous materials of all sorts, they were 1% high and 2% for 50 bond lengths, and 1% high and 13% for 53 coordination numbers. Between like materials the Tauc gap did no better than predicting no change. There were too few cases to judge dielectric constant κ. No formation energy or thermal conductivity was compared.", "properties": {"density": {"bar": "met", "least_change_taken_as_resolved": "10%"}, "Young's modulus": {"bar": "missed, with an error in a change of 20%, against a bar of 13% and 44% for predicting no change", "least_change_taken_as_resolved": "22%"}, "refractive index": {"bar": "missed, with an error in a change of 11%, against a bar of 3.5% and 22% for predicting no change", "least_change_taken_as_resolved": "13%"}, "mean bond length": {"bar": "missed, with an error in a change of 2.7% among films, against a bar of 2% and 22% for predicting no change", "least_change_taken_as_resolved": "4%"}, "mean coordination number": {"bar": "missed, with an error in a change of 13% (15% among films), against a bar of 10% and 69% for predicting no change", "least_change_taken_as_resolved": "17%"}}, "failed": {"Tauc gap, between like materials": "an error in a change of 29%, against a bar of 9% and 24% for predicting no change"}}, "atoms_in_the_cell": {"Ge": 18, "Sb": 34, "Se": 25, "Te": 23}, "density_g_per_cm3": 5.449, "youngs_modulus_gpa": 23.71, "mean_coordination": 2.8, "mean_bond_length_angstrom": 2.698, "formation_energy_ev_per_atom": -0.029, "static_dielectric_constant": 31.078, "refractive_index": 4.582, "tauc_gap_ev": 0.553, "bulk_modulus_gpa": 18.896, "shear_modulus_gpa": 9.184, "electronic_dielectric_constant": 17.903, "hse06_gap_between_levels_at_gamma_ev": 0.693, "failures": [], "structure_from_the_learned_potential": {"cubic_cell_side_angstrom": 14.574, "positions_angstrom": {"Ge": [[1.695, 1.247, 4.25], [4.242, 13.255, 0.219], [13.204, 5.042, 10.455], [12.132, 10.646, 4.709], [3.806, 0.903, 7.801], [4.74, 7.528, 4.904], [13.127, 13.05, 9.72], [7.697, 6.959, 14.193], [1.032, 12.106, 13.013], [4.104, 7.08, 0.885], [4.958, 5.237, 2.482], [2.191, 6.352, 11.321], [10.527, 4.306, 0.427], [10.92, 7.074, 13.145], [8.615, 3.703, 7.601], [0.147, 1.291, 10.945], [1.042, 0.05, 13.081], [4.502, 0.321, 2.078]], "Sb": [[13.729, 2.648, 1.689], [10.349, 9.553, 9.157], [1.407, 10.7, 10.725], [0.903, 0.401, 1.234], [2.976, 3.729, 3.64], [2.806, 8.337, 3.257], [0.13, 7.886, 14.376], [9.712, 10.058, 5.688], [1.651, 10.125, 6.694], [7.974, 3.276, 11.451], [7.791, 10.024, 11.624], [7.616, 12.289, 2.745], [5.977, 3.987, 8.009], [1.254, 3.6, 7.826], [3.368, 2.479, 1.017], [3.415, 10.922, 4.538], [7.7, 7.209, 10.992], [6.946, 13.939, 11.215], [14.259, 12.035, 5.653], [10.478, 0.75, 9.009], [7.034, 14.434, 7.178], [4.285, 8.716, 8.774], [5.406, 9.986, 13.363], [11.27, 10.771, 2.123], [1.059, 7.564, 5.462], [11.953, 5.87, 7.599], [0.629, 5.096, 2.731], [13.347, 13.121, 2.009], [11.377, 6.206, 3.657], [13.17, 2.076, 4.473], [6.183, 3.45, 0.93], [2.294, 3.962, 12.529], [10.854, 1.832, 1.233], [11.426, 12.009, 12.848]], "Se": [[10.309, 7.286, 10.506], [9.235, 9.372, 3.229], [12.407, 10.868, 10.636], [6.409, 5.979, 4.233], [2.101, 8.346, 12.715], [6.365, 12.283, 14.241], [6.498, 1.655, 9.696], [3.586, 14.316, 4.175], [9.809, 12.917, 1.543], [1.524, 1.016, 6.74], [12.03, 13.588, 7.709], [12.526, 0.006, 11.43], [10.472, 4.42, 12.648], [1.541, 5.661, 0.387], [4.419, 6.771, 10.55], [0.871, 12.994, 9.368], [13.172, 5.163, 5.395], [9.607, 1.676, 6.68], [0.694, 6.194, 9.447], [13.612, 11.118, 14.045], [9.81, 3.821, 9.67], [12.262, 5.899, 1.113], [0.588, 11.671, 3.242], [13.234, 7.433, 12.298], [12.338, 14.225, 4.134]], "Te": [[5.383, 2.215, 5.939], [8.859, 12.796, 5.319], [9.386, 5.948, 6.411], [7.073, 0.508, 2.514], [13.294, 2.803, 8.681], [8.768, 0.865, 12.726], [10.502, 3.051, 3.716], [12.59, 8.684, 7.662], [4.697, 12.935, 7.447], [5.84, 9.785, 5.578], [5.482, 5.36, 13.524], [8.785, 12.96, 9.289], [6.42, 8.671, 1.28], [3.667, 0.222, 12.771], [2.6, 11.214, 0.382], [13.274, 8.491, 3.604], [8.594, 5.499, 1.699], [3.527, 6.329, 6.872], [2.943, 2.76, 9.975], [9.748, 9.826, 13.676], [14.085, 3.452, 12.577], [4.199, 11.129, 10.69], [7.042, 8.189, 8.356]]}}, "structure_relaxed_by_dft": {"cubic_cell_side_angstrom": 14.668, "positions_angstrom": {"Ge": [[1.555, 1.558, 4.665], [4.115, 13.305, 0.312], [13.266, 5.111, 10.555], [12.195, 10.46, 4.702], [4.032, 0.844, 7.982], [4.804, 7.616, 4.923], [13.14, 13.239, 9.764], [7.821, 6.841, 14.169], [0.948, 12.102, 13.039], [4.093, 7.055, 0.884], [5.008, 5.278, 2.536], [2.267, 6.341, 11.504], [10.636, 4.269, 0.347], [11.414, 7.218, 14.141], [8.83, 3.919, 7.665], [0.144, 1.267, 10.991], [0.994, 14.608, 13.091], [4.253, 0.138, 2.33]], "Sb": [[13.896, 2.584, 1.429], [10.409, 9.855, 8.971], [1.315, 10.732, 10.702], [0.789, 0.202, 1.112], [3.086, 3.774, 3.78], [3.015, 8.466, 3.153], [0.404, 8.096, 14.584], [9.778, 9.777, 5.674], [1.674, 10.207, 6.559], [8.0, 3.79, 11.458], [7.885, 10.458, 11.603], [7.656, 12.002, 2.959], [6.187, 4.146, 8.197], [1.435, 3.729, 8.195], [3.353, 2.395, 1.245], [3.473, 11.06, 4.528], [7.785, 7.441, 11.032], [7.341, 13.78, 11.548], [14.294, 11.991, 5.567], [10.463, 0.863, 9.017], [7.132, 14.473, 6.484], [4.173, 8.604, 8.848], [5.547, 10.238, 13.403], [11.202, 10.742, 2.112], [1.06, 7.514, 5.088], [11.913, 6.071, 7.726], [0.717, 5.191, 3.114], [13.298, 13.134, 1.912], [11.443, 6.017, 3.699], [13.35, 2.108, 4.243], [6.146, 3.306, 1.087], [2.254, 4.001, 12.843], [11.075, 1.745, 1.003], [11.437, 12.16, 12.957]], "Se": [[10.28, 7.602, 10.192], [9.179, 9.234, 3.16], [12.347, 11.094, 10.693], [6.538, 6.175, 4.156], [2.292, 8.392, 12.796], [6.318, 12.441, 14.637], [6.635, 2.206, 9.871], [2.939, 14.31, 4.241], [9.658, 12.829, 1.56], [1.655, 1.106, 7.08], [12.16, 13.898, 7.722], [12.514, 0.071, 11.488], [10.642, 5.162, 12.815], [1.589, 5.779, 0.657], [4.46, 6.615, 10.603], [0.799, 13.02, 9.385], [13.152, 5.134, 5.586], [9.741, 1.911, 6.669], [0.753, 6.211, 9.643], [13.612, 11.134, 14.098], [10.086, 4.079, 9.675], [12.564, 5.525, 1.262], [0.4, 11.55, 3.129], [13.455, 7.383, 12.731], [12.531, 14.312, 4.116]], "Te": [[5.409, 2.372, 6.127], [9.242, 12.562, 5.331], [9.434, 6.139, 6.319], [6.758, 0.131, 3.236], [13.458, 2.997, 8.703], [8.846, 1.168, 12.631], [10.525, 2.898, 3.528], [12.779, 8.875, 7.729], [4.826, 13.041, 7.165], [5.756, 9.878, 5.83], [5.657, 5.041, 13.566], [8.576, 13.365, 9.006], [6.535, 8.702, 0.998], [3.621, 0.046, 12.836], [2.547, 11.208, 0.313], [13.291, 8.412, 3.39], [8.707, 5.464, 1.662], [3.404, 6.236, 6.621], [2.955, 2.674, 10.389], [9.845, 9.838, 13.536], [14.142, 3.427, 12.618], [4.114, 11.11, 10.463], [6.916, 8.154, 8.394]]}}, "run_times": ["melt and quench on a learned NEP in LAMMPS, and an anneal on PET-MAD-S 1.6, 6 runs (100 atoms): 1,168 to 1,595 s each on 4 vCPUs (AMD EPYC).", "r²SCAN+rVV10 relaxation in VASP, 6 runs (100 atoms): 509 to 1,311 s each on 16 vCPUs (AMD EPYC).", "r²SCAN response to a field in VASP, 4 runs (100 atoms): 1,933 to 7,888 s each on 16 vCPUs (AMD EPYC, Intel Xeon).", "r²SCAN+rVV10 force constants in VASP, 2 runs (100 atoms): 671 to 776 s each on 16 vCPUs (AMD EPYC).", "r²SCAN+rVV10 elastic constants in VASP, 6 runs (100 atoms): 853 to 1,442 s each on 16 vCPUs (AMD EPYC, Intel Xeon).", "HSE06 levels in VASP, 4 runs (100 atoms): 168 to 261 s each on 16 vCPUs (AMD EPYC, Intel Xeon).", "r²SCAN optical spectrum in VASP, 4 runs (100 atoms): 392 to 793 s each on 16 vCPUs (AMD EPYC, Intel Xeon)."]}